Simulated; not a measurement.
{"material": "amorphous Sb₅₃Ge₁₄Se₃₃", "nominal_atomic_percent": {"Ge": 14.0, "Sb": 53.0, "Se": 33.0}, "how_its_cells_were_made": "A learned potential (a NEP) cooled 6 melts of about 100 atoms (starting temperature 1200 K) at 0.7 K/ps, under 0.3 GPa, and another, PET-MAD, annealed them. VASP, in r²SCAN+rVV10 without spin, then relaxed each glass's atoms and volume at 0 K. The melts were cooled under a load, which was chosen to bring six trial glasses near their measured densities. So fast a quench leaves more disorder than a real glass has, and the composition may really crystallise or unmix.", "cell": "Number 1 of 6. One cell's values scatter about the glass's.", "atoms_in_the_cell": {"Ge": 14, "Sb": 52, "Se": 32}, "structure": {"method": "A learned potential's quench, last relaxed in r²SCAN+rVV10 by our DFT code.", "cubic_cell_side_angstrom": 14.37, "positions_angstrom": {"Ge": [[3.09, 4.1, 11.93], [13.69, 11.72, 13.37], [11.01, 5.01, 3.55], [1.29, 6.6, 6.33], [3.35, 0.3, 11.96], [0.1, 6.92, 4.13], [12.4, 0.02, 8.55], [4.06, 8.69, 8.09], [11.47, 7.75, 6.04], [6.23, 5.91, 1.32], [7.11, 1.1, 2.72], [14.28, 3.01, 3.66], [9.3, 0.72, 6.18], [3.7, 7.33, 13.28]], "Sb": [[5.27, 6.67, 11.2], [9.28, 10.67, 13.37], [6.56, 13.99, 13.37], [13.4, 5.16, 2.39], [2.73, 10.2, 4.63], [6.84, 5.93, 3.96], [12.47, 2.55, 11.27], [14.19, 10.82, 9.18], [1.55, 9.21, 7.19], [9.56, 8.27, 9.48], [6.55, 10.54, 10.87], [7.96, 13.24, 1.43], [9.72, 13.4, 12.32], [1.07, 0.58, 6.14], [6.37, 3.02, 8.86], [7.8, 13.38, 7.63], [5.88, 12.37, 3.38], [12.42, 5.01, 9.66], [0.58, 0.83, 8.94], [11.52, 11.2, 0.72], [6.07, 9.86, 6.68], [0.93, 8.56, 10.68], [7.79, 2.57, 4.91], [10.84, 13.71, 4.49], [11.17, 9.4, 11.58], [9.23, 6.88, 2.7], [0.7, 4.26, 7.75], [2.84, 2.84, 6.06], [9.65, 9.96, 3.49], [4.94, 3.71, 0.59], [2.07, 12.7, 9.27], [8.26, 0.97, 9.69], [10.01, 11.59, 8.23], [13.74, 6.35, 11.83], [10.57, 1.97, 8.19], [13.37, 2.57, 6.08], [0.55, 1.45, 0.36], [5.74, 3.92, 12.18], [2.02, 13.1, 2.25], [0.41, 7.46, 0.39], [13.2, 3.67, 13.86], [9.64, 5.51, 10.39], [4.57, 6.04, 8.07], [11.78, 12.54, 10.37], [12.29, 12.48, 6.66], [5.5, 8.47, 4.16], [10.49, 2.82, 0.29], [11.22, 7.03, 13.13], [5.54, 1.59, 6.5], [8.53, 4.68, 7.82], [1.97, 9.42, 13.25], [11.0, 14.23, 0.44]], "Se": [[5.63, 11.5, 13.05], [1.88, 12.79, 11.85], [12.0, 8.27, 8.26], [7.25, 9.71, 2.53], [2.28, 3.32, 3.54], [4.83, 0.47, 3.27], [7.26, 2.38, 0.7], [8.87, 12.06, 4.87], [10.53, 2.74, 3.31], [5.09, 7.93, 0.73], [1.65, 8.01, 2.65], [7.0, 6.8, 7.52], [0.97, 12.04, 4.45], [8.48, 5.89, 0.39], [1.73, 2.15, 11.94], [2.55, 5.3, 14.03], [9.98, 2.46, 12.0], [0.22, 11.5, 1.29], [7.35, 8.19, 11.83], [9.24, 8.45, 5.63], [12.98, 8.81, 4.55], [2.33, 5.58, 10.3], [4.69, 0.36, 10.11], [13.32, 14.28, 13.3], [13.67, 0.92, 2.63], [3.92, 11.27, 2.02], [4.37, 11.77, 6.05], [11.55, 5.38, 5.9], [4.15, 0.31, 14.19], [4.1, 9.78, 10.25], [12.27, 8.42, 0.78], [3.58, 6.3, 5.55]]}}, "density": {"method": "The volume that VASP's r²SCAN+rVV10 gave after the learned potential's quench.", "known_error": "It was about 4% under the measured density in 32 chalcogenide glasses and films.", "g_per_cm3": 5.53}, "thermal_conductivity": {"method": "Calculated by the harmonic theory of Allen and Feldman, in r²SCAN+rVV10 without spin, by our plane-wave PAW DFT code. That relaxed the cell's atoms again at its volume, to 0.003 eV/Å, and found its force constants by perturbation theory, at 300 eV and Γ. They were interpolated to 4×4×4 wavevectors. The long-ranged forces of the Born charges are left out in this cell, and the levels there are smeared by 0.05 eV. A mode's diffusivity sums its couplings to the others by the heat flux, and we gave that sum's delta function a Gaussian's standard deviation of 0.35 meV, which is four spacings of the lower half of the modes. The modes have Bose–Einstein statistics, and the structure is frozen at every temperature. Anharmonicity, the long free paths of sound waves, any electrons' heat and a film's interfaces are left out.", "known_error": "It usually reads low, and it failed its check on changes. For about 35 chalcogenide glasses and films at room temperature, it gave a median of about 0.75 of the measured value, and 0.6 to 1.15 for eight in ten. Most bulk selenides read about 0.7, as did Ge₂Sb₂Te₅, the best-measured film, while one laboratory's films and two Te-rich glasses mostly read high. It followed the changes among bulk Ge–Ga–Se glasses, but among like tellurides it did worse than assuming none. Other temperatures are unchecked, and many such glasses soften or crystallise below 600 K.", "at_300_k_w_per_m_k": 0.159, "along_x_y_and_z_at_300_k_w_per_m_k": [0.157, 0.162, 0.159], "by_temperature_w_per_m_k": {"100 K": 0.149, "150 K": 0.155, "200 K": 0.157, "250 K": 0.159, "300 K": 0.159, "400 K": 0.16, "500 K": 0.16, "600 K": 0.16}, "notes_on_the_results": {"cautions": ["Its response to a field was very uneven, or off by over 10% by the program's estimate, so it was run again without the field."]}}, "run_times": ["r²SCAN+rVV10 relaxation, perturbation theory with a field and Allen–Feldman sums in our DFT code (98 atoms): 969 s on 16 vCPUs (AMD EPYC).", "r²SCAN+rVV10 relaxation, perturbation theory and Allen–Feldman sums in our DFT code (98 atoms): 927 s on 16 vCPUs (AMD EPYC)."]}